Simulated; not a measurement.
{"formula": "Na3WH8", "space_group": "I-42m", "property": "refractive index and optical absorption", "method": {"name": "r²SCAN by independent particles, moved to HSE06's gap, without excitons, local fields, phonons or spin–orbit coupling", "program": "dft", "known_error": "We have no test on magnets, and in our tests on 54 other crystals with direct gaps over 1.2 eV, it missed the refractive index measured below the gap by 3% on average."}, "notes": ["In a magnet one shift for all transitions is crude, and those within an ion's own shell, which colour many such crystals, are missing. If p, d or f levels of W form a band edge, spin–orbit coupling mixes them, which can brighten a weak or forbidden transition, though not one that parity forbids.", "Spin–orbit coupling, which is left out, may change the gap and this spectrum.", "The onsets share the error of HSE06's gap. We have no test on such magnets, and in our tests on 44 magnetic insulators of 3d metals HSE06 missed the measured gap by 0.7 eV on average.", "The remaining notes are on the crystal's structure and ground state.", "The crystal lies 6 meV per atom above another structure of this formula, one built by analogy with a form of K₃WH₈, in space group Cm.", "r²SCAN can choose the wrong magnetic order, or give one to a crystal that really has none."], "caution": "Some of these results are doubtful; see the notes after them.", "structure": {"cell": {"a": 5.537, "c": 8.11}, "sites": [["Na", "2a", 0, 0, 0], ["Na", "4d", 0, 0.5, 0.25], ["W", "2b", 0, 0, 0.5], ["H", "8i", 0.1242, 0.1242, 0.3206], ["H", "8i", 0.2197, 0.2197, 0.5603]], "relaxed_in": "r²SCAN", "starting_structure": "a calculated one from the Alexandria database"}, "values": {"refractive_index_at_long_wavelengths": 1.83, "electronic_permittivity": 3.36, "refractive_index_at_589_nm": 1.91, "refractive_index_at_589_nm_by_polarisation": {"across c": 1.94, "along c": 1.85}, "birefringence_at_long_wavelengths": 0.026, "birefringence_at_589_nm": 0.09, "abbe_number": null, "onset_of_direct_absorption_at_1_per_μm_eV": 2.74, "onset_above_band_gap_eV": 0.13, "onset_of_direct_absorption_at_10_per_μm_eV": 2.75, "direct_absorption_at_589_nm_per_μm": 0, "efficiency_of_an_ideal_solar_cell_0.5_μm_thick_by_direct_absorption_percent": 3.1}, "ground_state": {"method": "r²SCAN", "program": "dft", "energy_above_hull_meV_per_atom": 6, "magnetic_order": "antiferromagnetic"}, "notes_on_the_results": {"notes": ["Every transition is moved up by 0.89 eV, which makes the least direct gap 2.74 eV, as in HSE06. The band gap in HSE06 is 2.61 eV, and without phonons nothing is absorbed between the two.", "The transition across r²SCAN's least direct gap is weak: its Kane energy 2|p|²/m is 0.34 eV, as a mean over polarisations (0.51 across c and 0.00 along c). No transition at that point up to 3.0 eV higher has a mean Kane energy of 1 eV. But absorption is strong just above that gap, so the transition across the least direct gap doesn't describe the edge.", "The polarisations' onsets lie close together: their spread, from where one reaches 1 per μm to where all do, is 0.03 eV.", "Up to 10 eV, the mean ε₂, smoothed by 0.1 eV, has 5 peaks, of which the lowest in energy and the most prominent are 2.0 at 2.8 eV, 1.2 at 4.8 eV, 5.5 at 7.2 eV and 9.2 at 8.2 eV.", "The mean index rises by 0.1530 from 656 to 486 nm, for an Abbe number of 6.0, which doesn't count, since the crystal absorbs at or near those wavelengths.", "Sunlight (AM1.5G) offers 4.9 mA/cm² above the band gap of 2.61 eV, of which a film 500 nm thick on a mirror, with no reflection at its front, absorbs 1.5 by direct transitions. With only the radiative loss of a perfect absorber with that gap, a film's efficiency would be 3.1%.", "The order of its spins splits polarisations that the given structure makes alike, so the spread of the onsets is unsure, and the birefringence may owe something to that order.", "The remaining notes are on the crystal's structure and ground state.", "Where a spin is spread over several atoms, as here, the gap in r²SCAN was typically about half of HSE06's in our tests."]}, "run_times": {"this_property": ["HSE06 single point with band energies (24 atoms, 32 k-points, bands at 1 k-point, spin-polarised): 29 s on 16 vCPUs (Intel Xeon).", "r²SCAN single point with independent-particle optics (24 atoms, 216 k-points, 119 bands, k·p interpolation between the k-points, spin-polarised): 2.0 min on 16 vCPUs (Intel Xeon).", "r²SCAN single point with independent-particle optics (24 atoms, 216 k-points, 1 k-point for the optics, 42 empty bands, spin-polarised): 40 s on 16 vCPUs (Intel Xeon).", "Together these used 50 vCPU-minutes."]}}